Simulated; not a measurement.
{"film": "amorphous Ga₂O₃", "defect": "one Cl in place of an O", "series": "Cl atoms in place of O in amorphous Ga₂O₃, from site to site", "method": "Plane-wave PAW DFT in our DFT code, at the one k-point (¼, ¼, ¼) and at the film's own fixed lattice. r²SCAN found the structures, with the middle of a smooth cutoff at 330 eV in the searches and then at 540 eV. HSE06, DD-PBE0 and HISS are single points at those structures, at 510 eV. DD-PBE0 has 1/ε∞ = 0.307 of exact exchange, by the film's calculated ε∞, and HISS is a double range-separated hybrid. An even number of electrons was relaxed without spin, and then tested for a lower magnetic state in r²SCAN, but not in the hybrids. \"HSE06, relaxed\" is no single point, but has each structure converged again in HSE06. At each charge DFT relaxed starting structures about the site. Where a first round of those gave a form of the wanted sort, with an even number of electrons, a learned potential proposed more. The lowest form of that sort was taken, which needn't be the lowest in the cell. Where hops were searched, it then settled, step by step, into any lower minimum that it reaches with its charge kept, either over less than 0.2 eV or, if that minimum is no hop away, by a way no higher than its lowest hop. The film wasn't annealed about it. At +1 it's the ion Cl⁻ at the chosen O's site, or within 2.5 Å of it. At −1, r²SCAN searched for a form that traps two further electrons on metals, of which one lies within 4.2 Å of that site or of the ion. Where there is none, or the level (+1/−1) lies over the conduction edge, it's a shallow donor as far as this search shows, and any such trap is at most metastable. Its starts had the ion at or beside its site, so that form and level are for an ion that has had no time to diffuse away. Parting into a neutral vacancy and a distant ion is often lower, and is estimated apart, where both were calculated. That adds the vacancy's formation energy to that of the added ion that is its cell's lowest in r²SCAN, with no interaction or barrier. Charge 0 wasn't searched, since all three traps of one electron that we tested gave it to the band in a larger cell. A formation energy has the Fermi level at the same method's conduction edge, counts Cl from ½Cl₂ and O from ½O₂ at rest, and has Kumagai and Oba's correction for a charge's images. A level (q/q′) is the Fermi level at which those charges' lowest forms tie. Unless they say otherwise, levels are counted from the same method's conduction edge in the perfect cell, with its atoms at rest, so a positive one is in the band. The valence edge is that cell's highest filled level, and a level under it means that the holes would rather be in the band. Two charges' forms may lie at different places, and what is calculated from both then includes the energy of that move. The edges are from a 2×2×2 mesh through Γ. Electrons that spread over more than a quarter of the atoms are the band's, and give no value. Atoms' charges and spins, lengths and harmonic wavenumbers are r²SCAN's, the last with all but the defect's own atoms held. A free energy adds the ideal gases, those atoms' modes and an O₂'s spin states, less the chosen O's three modes for each O of the film that those atoms include or replace, and no other change in the film's vibrations or edges. To see whether the glass itself had relaxed, each of r²SCAN's forms was undone and relaxed, which can miss a gain. A form one hop away wasn't, and may include one. It's the end of a hop that was recorded, and others may end lower. In, Ga and Zn count as bonded to O, F or N within 2.65, 2.35 and 2.5 Å, and to Cl within 0.35 more. Two anions are bonded within 2.1 Å, or 2.3 with Cl. A metal's count of O leaves out an added O₂. Its bond to O is broken or made if it passes that length by 0.15 Å on both sides. Coordinates are in Å from the middle of the defect's anions, or from the O that has most of a lone hole, as are a form's distances to the chosen site and to other forms. The film's change leaves out any atom that is added or taken out, with its bonds.", "film's_making": "The film is modelled by 8 cubic, periodic and stoichiometric cells of 180 atoms, with no surface and no hydrogen of their own. A learned potential cooled each from a melt, at 10 K/ps from 1,900 to 700 K, at no pressure. r²SCAN relaxed the cells to zero pressure, though a cube keeps a shear stress of about 1 GPa, and aged them: it put a vacancy (neutral, and +2) or a proton at each O, or a hydride beside each metal atom, relaxed, undid that and relaxed again, and kept any form that was over 0.04 eV lower with no O–O or metal–metal bond. A wider search can still find lower ones. A sputtered or ALD film isn't made so, and its structure may differ.", "known_errors": "At 30 sites of ten such defects in three compositions, r²SCAN's search was repeated with up to twice the starts and other random shakes. Of their 55 forms, 51 kept their energy within 0.05 eV. The other four differed by 0.3 to 0.5 eV (20 to 35% of r²SCAN's mean gap), two each way, so a search can miss a lower form. The two that fell were among the five traps beside F or Cl, so the level (+1/−1) may well be too high, there by 0.15 eV. In cells four times as large, relaxed again in r²SCAN at the lower cutoff and with no new search, 55 formation energies moved by 0.13 eV, and 39 levels by 0.12 (root mean squares; both about 9% of that gap). Those of charged added O, of two holes and of two trapped electrons moved by up to 0.5. At the same structures, 16 r²SCAN levels differed in VASP by 0.04 eV, and 47 formation energies by 0.08 (root mean squares; 3 and 6% of that gap). At 15 sites this defect's formation energy at +1 was higher there, by 0.13 eV (9%) on average, for a reason that we haven't traced. From each method's conduction edge, 27 two-electron levels of added O, and of N, F or Cl in an O's place, lay on average 0.60 eV higher in r²SCAN than in the RPA with G₀W₀'s edge, and 0.42 higher in HSE06 (20 and 14% of G₀W₀'s gap). DD-PBE0's and HISS's differed from the RPA's by 2 and 4% of it (root mean squares).", "lab_check": "No energy or level of this defect in an amorphous film was compared with a measurement, so those and their trends with composition are unchecked. In crystals, the enthalpies of making ZnCl₂, GaCl₃ and InCl₃ from their metals' oxides and Cl₂, with O₂ given off, were compared with measured ones, at 298 K and with r²SCAN's harmonic modes. HSE06's were 0.06 eV off for each Cl (a root mean square; 25% of these small enthalpies), within our bar of 0.2 eV, r²SCAN's 28%, DD-PBE0's 24% and HISS's 9%. HSE06's changes between metals were off by 12% of the measured changes, within our bar of 50%. None has dispersion, which would lower these open crystals, so errors may cancel there. HSE06's gap of amorphous InGaZnO₄ is 21% under measured ones, and DD-PBE0's and HISS's are 8 to 9% over.", "cell": {"atoms": "Ga72 O108", "side_Å": 12.88, "film's_density_g/cm³": 5.26}, "site": "cell 2, site 148 (Ga3), an O that was chosen at random, apart from its cell's others", "that_O_in_the_perfect_film": {"its_metals_(and_how_many_O_each_has)": "Ga at 1.86 Å (5 O), Ga at 1.86 Å (5 O), Ga at 1.91 Å (5 O)", "Bader_charge_e": -1.34, "electron's_potential_energy_over_the_mean_at_O_eV": -0.17, "atoms_within_3.5_Å_of_it_xyz": "O 0.00 0.00 0.00; Ga -0.43 -1.02 1.49; Ga -0.23 1.84 0.11; Ga 1.60 0.06 -1.04; O 1.52 1.94 -0.83; O 1.46 -1.93 -1.29; O -0.69 0.63 2.65; O 1.23 -1.54 2.06; O 0.64 0.10 -2.80; O -2.18 1.80 0.65; O -0.97 2.29 -1.62; Ga 0.09 -1.76 -2.49; O -0.93 -2.87 0.52; O -2.27 -1.13 1.85; O 3.21 -0.22 -0.13; O 0.25 2.93 1.51; Ga 2.96 -0.56 1.71"}, "cell's_gap_eV": {"r²SCAN": 2.5, "HSE06": 3.67, "DD-PBE0": 4.98, "HISS": 4.73, "HSE06, relaxed": 3.7}, "calculated_static_permittivity_in_the_correction": 11.1, "charges": [{"charge": "+1", "starting_structures": "26", "it_is": "a chloride ion", "its_anions": [{"atom": "Cl", "its_metals_(and_how_many_O_each_has)": "Ga at 2.31 Å (4 O), Ga at 2.43 Å (4 O), Ga at 2.43 Å (4 O)", "Bader_charge_e": -0.62}], "from_the_chosen_site_Å": 0.72, "film's_change": {"furthest_move": "Ga by 1.09 Å", "move_over_0.5_Å": "1 Ga and 1 O", "bonds_broken": "2 Ga–O", "bonds_made": "2 Ga–O"}, "atoms_within_3.5_Å_xyz": "Cl 0.00 0.00 0.00; Ga -0.01 -0.87 2.14; Ga 0.24 2.37 0.48; Ga 2.23 0.30 -0.92; O 2.03 -1.80 -0.97; O -1.70 2.13 1.04; O -0.45 2.63 -1.28; O 1.97 2.18 -0.36; O 1.44 0.58 -2.56; O -0.47 -2.76 1.09; O -1.03 -2.21 -1.88; O -0.22 0.90 2.99; O -1.83 -0.92 2.37; O 1.72 -1.23 2.45; Ga -1.78 -2.73 -0.22; Ga -2.32 2.30 -0.66; Ga 0.75 -2.57 -2.05; Ga -2.42 0.90 2.25", "its_own_atoms'_wavenumbers_cm⁻¹": [298, 252, 195], "formation_energy_eV": {"r²SCAN": 3.37, "HSE06": 3.79, "DD-PBE0": 4.34, "HISS": 4.38, "HSE06, relaxed": 3.81}, "of_which_the_images'_correction_in_r²SCAN_eV": 0.11, "to_add_for_a_free_energy_eV": {"against": "1 bar of Cl₂ and 0.2 bar of O₂", "100 °C": -0.04}}, {"charge": "−1", "starting_structures": "50, of which 16 shared their charge with a band, or had no bond to hold it", "it_is": "a chloride ion, with two electrons trapped near it", "its_anions": [{"atom": "Cl", "its_metals_(and_how_many_O_each_has)": "Ga at 2.33 Å (4 O)", "Bader_charge_e": -0.71}], "trapped_electrons": {"of_the_highest_filled_level": "Ga with 3 O has 18% (and gains 0.62 e), Ga with 4 O has 14% (and gains 0.49 e), Ga with 4 O has 9% (and gains 0.22 e)", "closest_of_those_metals": "Ga–Ga at 2.63 Å, against 3.18 in the perfect film"}, "from_the_chosen_site_Å": 2.57, "film's_change": {"furthest_move": "Ga by 1.15 Å", "move_over_0.5_Å": "1 Ga and 2 O", "bonds_broken": "2 Ga–O", "bonds_made": "1 Ga–O"}, "atoms_within_3.5_Å_xyz": "Cl 0.00 0.00 0.00; Ga -0.87 2.08 0.58; O 0.30 -2.55 -0.73; Ga -0.51 -2.65 0.94; O -2.52 1.32 0.28; O 1.09 2.67 0.12; Ga -2.66 0.55 -1.42; O -0.28 2.09 2.32; O 2.87 0.58 -1.13; O -1.31 1.53 -2.46; O -2.08 -1.89 1.59; Ga 1.74 2.03 1.86; O -2.06 -0.92 -2.47; Ga -3.11 -0.26 1.24; Ga 2.09 -2.60 -0.60; Ga 2.02 2.24 -1.63; Ga 1.60 -0.31 3.06; Ga 3.41 0.30 0.63; O 0.95 -2.67 2.04", "its_own_atoms'_wavenumbers_cm⁻¹": [299, 187, 121], "trapped_electrons'_Kohn–Sham_level_from_the_conduction_edge_eV": {"r²SCAN": -1.57, "HSE06": -2.3, "DD-PBE0": -3.44, "HISS": -2.97, "HSE06, relaxed": -2.3}, "formation_energy_eV": {"r²SCAN": 3.95, "HSE06": 3.87, "DD-PBE0": 3.42, "HISS": 3.88, "HSE06, relaxed": 3.84}, "of_which_the_images'_correction_in_r²SCAN_eV": 0.16, "to_add_for_a_free_energy_eV": {"against": "1 bar of Cl₂ and 0.2 bar of O₂", "100 °C": -0.07}}], "between_the_charges'_forms_in_r²SCAN_Å": {"+1 and −1": 1.9}, "levels_from_the_conduction_edge_eV": {"(+1/−1)": {"r²SCAN": 0.29, "HSE06": 0.04, "DD-PBE0": -0.46, "HISS": -0.25, "HSE06, relaxed": 0.02}}, "stablest_of_these_charges_at_the_conduction_edge,_before_any_hop": {"r²SCAN": "+1", "HSE06": "+1", "DD-PBE0": "−1", "HISS": "−1", "HSE06, relaxed": "+1"}, "those_methods_agree_on_it": false, "formation_energy_of_this_site's_bare_vacancy,_before_any_settling_elsewhere,_by_charge_eV": {"+2": {"r²SCAN": 6.82, "HSE06": 7.11, "DD-PBE0": 8.22, "HISS": 8.17, "HSE06, relaxed": 7.15}, "0": {"r²SCAN": 4.55, "HSE06": 4.26, "DD-PBE0": 4.34, "HISS": 4.54, "HSE06, relaxed": 4.26}}, "energy_of_filling_it_from_½Cl₂,_with_electrons_at_the_conduction_edge_eV": {"from charge 0 to +1": {"r²SCAN": -1.18, "HSE06": -0.48, "DD-PBE0": 0.01, "HISS": -0.16, "HSE06, relaxed": -0.45}, "from charge +2 to +1": {"r²SCAN": -3.46, "HSE06": -3.32, "DD-PBE0": -3.87, "HISS": -3.79, "HSE06, relaxed": -3.34}}, "if_it_parts_into_that_vacancy_and_a_distant_ion": {"added_ions_compared_in_this_cell": 1, "formation_energy_of_the_lowest_at_−1_eV": {"r²SCAN": -1.57, "HSE06": -1.51, "DD-PBE0": -2.13, "HISS": -2.08, "HSE06, relaxed": -1.53}, "its_sum_with_the_neutral_vacancy's_eV": {"r²SCAN": 2.98, "HSE06": 2.75, "DD-PBE0": 2.2, "HISS": 2.46, "HSE06, relaxed": 2.73}, "that_sum_over_the_searched_form_at_−1_eV": {"r²SCAN": -0.97, "HSE06": -1.12, "DD-PBE0": -1.21, "HISS": -1.42, "HSE06, relaxed": -1.12}, "level_(+1/−1)_with_that_sum,_from_the_conduction_edge_eV": {"r²SCAN": -0.19, "HSE06": -0.52, "DD-PBE0": -1.07, "HISS": -0.96, "HSE06, relaxed": -0.54}}, "notes": ["At charge −1 the ion lies 2.6 Å from its site, so that form may be better seen as an added ion near a neutral vacancy.", "At charge −1, the film doesn't go back once the defect is undone, but in r²SCAN stays 0.08 eV over where it began.", "In r²SCAN, HSE06 and relaxed HSE06 it's a shallow donor here, unless the ion can leave its site behind, and this form at −1 is at most metastable."], "note_on_the_runs": "A run of rough relaxations has up to four, with the time of all and the steps of the longest.", "run_times": ["rough r²SCAN relaxations of a search, in our DFT code, 37 runs (180 atoms): 104 to 3,369 s each on 4 vCPUs (AMD EPYC, Intel Xeon).", "relaxations with a learned potential, and not DFT (180 atoms): 8 s on one shared H100.", "r²SCAN relaxation and single point, in our DFT code, 4 runs (180 atoms): 216 to 385 s each on 8 vCPUs (AMD EPYC, Intel Xeon).", "single points in HSE06, DD-PBE0, HISS, with the search for lower states, in our DFT code, 2 runs (180 atoms): 40 to 42 s each on one H100.", "HSE06 relaxation and single point, in our DFT code, 2 runs (180 atoms): 23 to 26 s each on one H100.", "r²SCAN force constants by finite differences, in our DFT code, 3 runs (180 atoms): 183 to 294 s each on 8 vCPUs (AMD EPYC).", "the molecule Cl₂ in each method, with its modes, in our DFT code (2 atoms): 120 s on 8 vCPUs (AMD EPYC).", "the molecule O₂ in each method, in our DFT code (2 atoms): 46 s on one H200.", "rough r²SCAN relaxations of a search, in our DFT code (180 atoms): 33 s on 8 vCPUs (AMD EPYC).", "single points in HSE06, DD-PBE0, HISS, with the search for lower states, in our DFT code (180 atoms): 35 s on one H200.", "HSE06 relaxation and single point, in our DFT code (180 atoms): 20 s on one H200.", "single points in r²SCAN, HSE06, DD-PBE0, HISS, with the search for lower states, in our DFT code (180 atoms): 117 s on one H200.", "single points in HSE06, with the search for lower states, in our DFT code (180 atoms): 35 s on one H200."]}